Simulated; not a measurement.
{"formula": "YSc3Mg4", "space_group": "P4/mmm", "property": "electric field gradients and quadrupole couplings", "method": {"name": "r²SCAN", "program": "dft", "known_error": "In our tests on 74 crystals, none a known magnet or with a U, 83 quadrupole couplings lay typically 10% from the measured ones, but small ones can be far off, and in four salts with nearly degenerate d orbitals Fe's Mössbauer splittings were mostly 1.6 to 3 times too large."}, "notes": ["The gradients are for atoms at rest. Vzz is the tensor's principal value of largest size. A coupling is the size of eQVzz/h, for the isotope's tabulated quadrupole moment Q (Stone, IAEA, INDC(NDS)-0833, 2021). A site's number counts its element's sites in the structure's order.", "The gradients are those of the magnetic state, whose order, uneven filling of the orbitals or slight distortion can give a site a gradient or an asymmetry that the structure's symmetry forbids. Where it makes a site's atoms differ, the largest is given. An NQR line leaves out the hyperfine field of that order, which would split it."], "caution": "Some of these results are doubtful; see the notes after them.", "structure": {"cell": {"a": 5.148, "c": 7.361}, "sites": [["Y", "1a", 0, 0, 0], ["Sc", "1b", 0, 0, 0.5], ["Sc", "1c", 0.5, 0.5, 0], ["Sc", "1d", 0.5, 0.5, 0.5], ["Mg", "4i", 0, 0.5, 0.2609]], "relaxed_in": "r²SCAN", "starting_structure": "a calculated one from the Alexandria database"}, "values": {"sites": {"Y": {"Vzz_1e21_V_per_m2": -0.48, "asymmetry": 0.0}, "Sc1": {"Vzz_1e21_V_per_m2": 0.15, "asymmetry": 0.0, "Vzz_axis": "along c", "isotope": "45Sc", "quadrupole_coupling_size_MHz": 0.798, "highest_NQR_line_MHz": 0.171}, "Sc2": {"Vzz_1e21_V_per_m2": 0.48, "asymmetry": 0.0, "Vzz_axis": "along c", "isotope": "45Sc", "quadrupole_coupling_size_MHz": 2.53, "highest_NQR_line_MHz": 0.542}, "Sc3": {"Vzz_1e21_V_per_m2": 0.83, "asymmetry": 0.0, "Vzz_axis": "along c", "isotope": "45Sc", "quadrupole_coupling_size_MHz": 4.42, "highest_NQR_line_MHz": 0.948}, "Mg": {"Vzz_1e21_V_per_m2": 0.06, "asymmetry": 0.44, "isotope": "25Mg", "quadrupole_coupling_size_MHz": 0.302, "highest_NQR_line_MHz": 0.088}}}, "ground_state": {"method": "r²SCAN", "program": "dft", "energy_above_hull_meV_per_atom": 12, "magnetic_order": "ferrimagnetic", "kind_of_order_is_decided_in_this_method": false}, "notes_on_the_results": {"notes": ["At Y and Mg, a coarser mesh of k-points may change the gradient by up to a quarter, or by 0.04 × 10²¹ V/m² where it is small.", "The remaining notes are on the crystal's structure and ground state.", "The magnetic order is undecided, since the lowest states are too close to rank with confidence. DFT often gives a metal weak moments that the real one lacks, so this one's may not be real."]}, "run_times": {"this_property": ["r²SCAN single point with electric field gradients, 2 runs (8 atoms, spin-polarised): 4.1 min (972 k-points) and 7.3 min (1,936 k-points) on 16 vCPUs."]}}